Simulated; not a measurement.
{"formula": "Zr2Ni3", "space_group": "Fdd2", "property": "relaxed structure and formation energy", "method": {"name": "r²SCAN", "program": "dft", "known_error": "On alloys and other crystals with few anions or none in our tests, it missed measured formation enthalpies by 0.05 eV per atom and volumes by 1.5% on average. Its competing phases and elements may have used any of our builds. Put on one zero, their energies agreed within 0.13 meV per atom in nine of ten, but about one magnetic run in fifty ended in another state."}, "notes": ["A learned potential took the relaxation's first steps, and DFT finished it. No distortion of lower symmetry was looked for, except any that an order of spins or orbitals brings, so the crystal may be unstable against one.", "The hull is built from a list of measured and predicted phases of these elements, in the same method. Most of those were relaxed by a learned potential and then loosely by DFT, which in a few left the potential's cell as it was.", "In our tests the cohesive energies of 22 transition metals missed by 0.4 eV per atom on average, and a compound carries its elements' errors in proportion.", "The states at the Fermi level are averaged over about 0.1 eV.", "A label such as Ni1 counts that element's sites, in the structure's order.", "The formation energy is relative to ω-Zr (lower in r²SCAN than its usual form) and ferromagnetic fcc Ni.", "Our list of phases has no other structure of this formula, so none was compared."], "values": {"formation_energy_eV_per_atom": -0.396, "energy_above_hull_meV_per_atom": 54, "cohesive_energy_eV_per_atom": 5.46, "band_gap_eV": 0.0, "states_at_fermi_level_per_eV_per_atom": 0.66, "unenhanced_sommerfeld_coefficient_mJ_per_K2_per_mol_of_atoms": 1.55, "density_g_per_cm3": 7.92, "volume_Å3_per_atom": 15.04, "magnetic_order": "none", "dimensions_of_bonding": 3, "is_polar": true, "nearest_neighbours_Å": {"Ni–Ni": 2.4, "Zr–Ni": 2.55}, "neighbours": {"Zr": "8 Ni at 2.55 to 2.92 Å and 7 Zr at 3.23 to 3.54 Å [1 more Ni at 3.35 Å]", "Ni1": "4 Ni (2 at 2.40 and 2 at 2.54 Å) and 6 Zr (2 at 2.66, 2 at 2.70 and 2 at 2.86 Å)", "Ni2": "5 Ni at 2.40 to 2.74 Å and 5 Zr at 2.55 to 2.92 Å"}, "lowest_mixture_of_other_formulas": [{"formula": "ZrNi", "space_group": "Cmcm", "share_of_atoms": 0.6, "formation_energy_eV_per_atom": -0.456, "structure_is_from": "the Materials Project"}, {"formula": "ZrNi3", "space_group": "P6_3/mmc", "share_of_atoms": 0.4, "formation_energy_eV_per_atom": -0.441, "structure_is_from": "the Materials Project"}], "energy_above_that_mixture_meV_per_atom": 54}, "measured": ["Measured on Ni60Zr40 (amorphous): density 7.81 g/cm³."], "structure": {"cell": {"a": 8.442, "b": 12.401, "c": 5.746}, "sites": [["Zr", "16b", 0.0693, 0.2051, 0], ["Ni", "8a", 0, 0, 0.1173], ["Ni", "16b", 0.0469, 0.1056, 0.4597]], "relaxed_in": "r²SCAN", "before_relaxation": {"source": "a calculated one from the Alexandria database", "space_group": "Fdd2", "cell": {"a": 8.567, "b": 12.526, "c": 5.745}, "sites": [["Zr", "16b", 0.0706, 0.204, 0], ["Ni", "8a", 0, 0, 0.1195], ["Ni", "16b", 0.0496, 0.1068, 0.4653]]}}, "notes_on_the_results": {"notes": ["The relaxed crystal is itself among the listed phases, one from Alexandria.", "No lower state came from starting with parallel spins."]}, "run_times": {"relaxation_and_ground_state": ["The learned potential PET-OMat, first guess at the structure, which DFT may not use (10 atoms): 9 s on 4 vCPUs (Intel Xeon).", "r²SCAN single point, 5 runs (10 atoms): from 11 s (245 k-points, light settings) to 42 s (576 k-points) on 4 vCPUs, summing to 2.5 min.", "r²SCAN relaxation (10 atoms, 252 k-points, 6 steps): 47 s on 4 vCPUs (Intel Xeon 6975P-C).", "r²SCAN single point with band energies (10 atoms, 360 k-points, bands at 251 k-points): 88 s on 4 vCPUs (Intel Xeon 6975P-C).", "Together these used 20 vCPU-minutes."]}}